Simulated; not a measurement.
{"formula": "TiSnNbO6", "space_group": "P-31c", "property": "magnetic ground state among collinear orders", "method": {"name": "r²SCAN+U (U = 1.4 eV on Ti)", "program": "dft", "known_error": "On oxides and halides with a U in our tests, it told rightly whether a magnet has a net moment or is an antiferromagnet in 158 of 184, missed measured ordered moments by 0.3 μB on average, and gave an order to 10 of 11 that really have none. Its competing phases and elements may have used any of our builds. Put on one zero, their energies agreed within 0.13 meV per atom in nine of ten, but about one magnetic run in fifty ended in another state."}, "notes": ["The values leave out spin–orbit coupling."], "caution": "Some of these results are doubtful; see the notes after them.", "values": {"magnetic_order": "none", "kind_of_order_is_decided_in_this_method": true, "net_moment_μB_per_formula_unit": 0.0}, "structure": {"cell": {"a": 5.108, "c": 9.145}, "sites": [["Ti", "2c", "1/3", "2/3", 0.25], ["Sn", "2b", 0, 0, 0], ["Nb", "2d", "2/3", "1/3", 0.25], ["O", "12i", 0.0031, 0.3475, 0.1313]], "relaxed_in": "r²SCAN+U (U = 1.4 eV on Ti)", "starting_structure": "a calculated one from the Alexandria database"}, "ground_state": {"method": "r²SCAN+U", "program": "dft", "energy_above_hull_meV_per_atom": 108}, "notes_on_the_results": {"notes": ["No lower state came from starting with parallel or opposed spins.", "The crystal comes out as a metal with its U, which suits insulators: a U favours moments, and an order of charges or orbitals that would open a gap can be missed."]}}